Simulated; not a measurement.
{"formula": "NbNi9Ge2", "space_group": "P4/mmm", "property": "plasma frequency and Fermi velocity", "method": {"name": "r²SCAN", "program": "The DFT code and BoltzTraP2 26.3.1", "known_error": "In our tests on 28 metals, its plasma frequencies missed the measured ones by 13% in the median and were mostly too high, most of all in the magnets Fe and FeSn, at 1.7 and 2.6 times the measured."}, "notes": ["BoltzTraP2 interpolated the bands from 355 irreducible k-points. The sums over the Fermi surface are at 300 K, without spin–orbit coupling. The plasma frequency is Drude's, unscreened. All electrons are taken to have one mean free path λ, which isn't calculated. Correlations that make electrons heavier are left out."], "values": {"plasma_frequency_eV": 2.14, "rms_fermi_velocity_1e5_m_per_s": 2.37, "resistivity_times_mean_free_path_1e-16_ohm_m2": 27.3, "lowest_plasma_frequency_eV": 1.16, "highest_plasma_frequency_eV": 2.49, "resistivity_times_mean_free_path_along_best_axis_1e-16_ohm_m2": 20.8, "resistivity_times_mean_free_path_along_worst_axis_1e-16_ohm_m2": 74.3}, "structure": {"cell": {"a": 3.58, "c": 10.647}, "sites": [["Nb", "1a", 0, 0, 0], ["Ni", "1c", 0.5, 0.5, 0], ["Ni", "2e", 0, 0.5, 0.5], ["Ni", "2h", 0.5, 0.5, 0.3357], ["Ni", "4i", 0, 0.5, 0.1708], ["Ge", "2g", 0, 0, 0.3387]], "relaxed_in": "r²SCAN", "starting_structure": "a calculated one from the Alexandria database"}, "ground_state": {"method": "r²SCAN", "program": "dft", "energy_above_hull_meV_per_atom": 9, "magnetic_order": "none"}, "notes_on_the_results": {"notes": ["The plasma frequency is 2.49 eV in the ab plane and 1.16 along c, with a root mean square of 2.14. On their own k-mesh, these sums have 0.35 states per eV and atom at the Fermi level.", "The resistivity times λ is 20.8 × 10⁻¹⁶ Ω m² in the ab plane and 74.3 along c, with a harmonic mean of 27.3."]}, "run_times": {"this_property": ["r²SCAN single point with band energies (12 atoms, 324 k-points, bands at 60 k-points): 26 s on 4 vCPUs (Intel Xeon).", "r²SCAN single point with band energies, 4 runs (12 atoms, 324 k-points): from 11 s (bands at 320 k-points) to 29 s (bands at 355 k-points) on 16 vCPUs, summing to 73 s.", "BoltzTraP2, band interpolation and Boltzmann transport, 3 runs (12 atoms, 10 bands): from 5 s (60 irreducible k-points) to 6 s (355 irreducible k-points) on 4 vCPUs (AMD EPYC), summing to 17 s.", "Together these used 22 vCPU-minutes."]}}